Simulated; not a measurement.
{"formula": "TiFePd2", "space_group": "P4/mmm", "property": "magnetic moments under pressure", "method": {"name": "r²SCAN, from cells of slightly less and more volume with the shape and atoms relaxed, at 0 K", "program": "dft", "known_error": "In our tests of r²SCAN on three strongly magnetic metals, the net moment's fall with pressure was within 12% of the measured one in two of them, but three times too small in YFe₂, and in 29 crystals whose d ln m/d ln V was 1 or more, another meta-GGA found no magnetic order in half, and typically differed by a factor of two in the rest."}, "notes": ["The remaining notes are on the crystal's structure and ground state.", "r²SCAN puts the magnetic metals Cr, Fe and Co too low in energy beside many of their compounds, so one that has been made can seem unstable, most of all where that element is among its competing phases.", "r²SCAN can give a metal moments that are too large, or that the real one lacks, and can choose the wrong order."], "values": {"log_moment_slope_with_log_volume": 0.97, "hydrostatic_bulk_modulus_GPa": 172}, "structure": {"cell": {"a": 3.858, "c": 3.832}, "sites": [["Ti", "1a", 0, 0, 0], ["Fe", "1c", 0.5, 0.5, 0], ["Pd", "2e", 0, 0.5, 0.5]], "relaxed_in": "r²SCAN", "starting_structure": "a calculated one from the Alexandria database"}, "ground_state": {"method": "r²SCAN", "program": "dft", "energy_above_hull_meV_per_atom": 61, "magnetic_order": "ferrimagnetic"}, "notes_on_the_results": {"notes": ["With 2% less and more volume (steps of 0.02 in ln V), and the shape and atoms relaxed, in the same magnetic order, the pressure changes by +3.61 and −3.27 GPa, which is a bulk modulus of 172 GPa. Each 1% of volume changes a by 0.35% and c by 0.30%.", "The integral of the spin density's size, which is 1.12 μB per atom, changes by −1.95% when squeezed and by +1.92% when stretched, so d ln m/d ln V is 0.97. The net moment changes by +0.002 and −0.003 μB per formula unit."]}, "run_times": {"this_property": ["r²SCAN relaxation in a fixed cell, 5 runs (4 atoms, 3,456 k-points, spin-polarised, 1 step): 7 to 16 s each on 16 vCPUs, summing to 67 s."]}}